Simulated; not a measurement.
{"formula": "RbNaMnBr4", "space_group": "P2_1/m", "property": "effective masses", "method": {"name": "r²SCAN+U+rVV10 without spin–orbit coupling or phonons, as the bare bands' conductivity masses, averaged over each edge's carriers at 300 K", "program": "The DFT code and BoltzTraP2 26.3.1", "known_error": "We have no test on magnets, whose masses depend strongly on the functional and the U."}, "notes": ["A carrier's mass is the harmonic mean over directions.", "The distance to the next band is the least at one k-point, among the states within 0.1 eV of the edge.", "The moments are held in their order, which a real crystal may have lost at 300 K. Another order, even of nearly the same energy, can halve or double a heavy mass.", "Values are capped at 50 mₑ. A heavier mass is only rough, and the interpolation's noise can make it far too light.", "These masses can depend strongly on the U, and with the same U two codes differed by a quarter in one of our tests. Real carriers in such a crystal may hop as small polarons, which are left out.", "The remaining notes are on the crystal's structure and ground state.", "In our tests on five chlorides and bromides, the gap in r²SCAN with a U was up to 1.5 eV too narrow.", "r²SCAN+U+rVV10 can choose the wrong magnetic order, or give one to a crystal that really has none."], "values": {"electron_mass_mₑ": 0.41, "electron_masses_by_direction_mₑ": {"along a": 0.4, "along b": 0.4, "normal to the ab plane": 0.43}, "electron_density_of_states_mass_mₑ": 0.4, "effective_density_of_conduction_states_at_300_K_per_cm3": 6.3e+18, "conduction_bottom_at": "Γ", "distance_to_the_next_conduction_band_of_its_spin_eV": 0.3, "hole_mass_mₑ": 1.5, "hole_masses_by_direction_mₑ": {"along b": 0.51, "at 5° from the normal to the bc plane": "over 50", "at 5° from c": "over 50"}, "hole_density_of_states_mass_mₑ": 5.8, "effective_density_of_valence_states_at_300_K_per_cm3": 3.5e+20, "valence_top_at": "Γ", "distance_to_the_next_valence_band_of_its_spin_eV": 0.34}, "structure": {"cell": {"a": 7.05, "b": 7.369, "c": 9.074, "beta": 107.24}, "sites": [["Rb", "2e", 0.2315, 0.25, 0.053], ["Na", "2e", 0.2201, 0.25, 0.5556], ["Mn", "2e", 0.7692, 0.25, 0.6714], ["Br", "2e", 0.5343, 0.25, 0.408], ["Br", "2e", 0.5888, 0.25, 0.8698], ["Br", "4f", -0.0157, 0.4937, 0.28]], "relaxed_in": "r²SCAN+U+rVV10 (U = 1.7 eV on Mn)", "starting_structure": "a calculated one, made by putting other elements into a structure from the Materials Project or the Crystallography Open Database and relaxing it with the learned potential PET-OMat"}, "ground_state": {"method": "r²SCAN+U+rVV10", "program": "dft", "energy_above_hull_meV_per_atom": 60, "magnetic_order": "antiferromagnetic"}, "notes_on_the_results": {"notes": ["Holes, whose edge lies at Γ: 0.51 mₑ along b, 360 at 5° from the normal to the bc plane and 450 at 5° from c, with a harmonic mean of 1.52. Their density-of-states mass, with all bands and valleys, is 5.83 mₑ. At the edge's own wavevector, the next band of its spin lies 0.45 eV lower. Among the states within 0.1 eV of the edge, that vertical distance falls to about 0.34 eV."]}, "run_times": {"this_property": ["r²SCAN+U+rVV10 single point with band energies, 6 runs (14 atoms, 90 k-points, spin-polarised): from 46 s (bands at 40 k-points) to 2.7 min (bands at 320 k-points) on 16 vCPUs (Intel Xeon), summing to 8.7 min.", "BoltzTraP2, band interpolation and Boltzmann transport (14 atoms, 16 bands, 584 irreducible k-points): 19 s on 4 vCPUs (Intel Xeon).", "Together these used 2.4 vCPU-hours."]}}